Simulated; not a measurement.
{"formula": "ZnS", "space_group": "P6_3mc", "property": "self-trapping of a carrier as a small polaron", "of": {"carrier": "hole"}, "method": {"name": "r²SCAN supercell at one k-point, searched from several distortions in PBEsol, with the carrier's self-interaction avoided by taking its energy from an orbital of the distorted, neutral cell and its forces from a run with a twentieth of it", "program": "VASP 6.6.1, with our DFT code for the permittivities", "known_error": "In 34 cases in oxides and halides, of which only three were free holes, it agreed with measurement on whether a carrier traps itself."}, "notes": ["Only a few of the crystal's bonds and sites were distorted, so a trap elsewhere isn't ruled out.", "The remaining notes are on the crystal's structure and ground state.", "The gap in r²SCAN is typically 20 to 30% too narrow, by our tests."], "caution": "Some of these results are doubtful; see the notes after them.", "structure": {"cell": {"a": 3.81, "c": 18.689}, "sites": [["Zn", "2a", 0, 0, 0], ["Zn", "2b", "1/3", "2/3", 0.1668], ["Zn", "2b", "1/3", "2/3", 0.8332], ["S", "2a", 0, 0, 0.1251], ["S", "2b", "1/3", "2/3", 0.2916], ["S", "2b", "1/3", "2/3", 0.9581]], "relaxed_in": "r²SCAN", "starting_structure": "a calculated one from the Materials Project"}, "values": {"trapping_energy_eV": 0.0}, "ground_state": {"method": "r²SCAN", "program": "our DFT code", "energy_above_hull_meV_per_atom": 0, "magnetic_order": "none"}, "notes_on_the_results": {"notes": ["The supercell has 84 atoms, and its images lie 10.1 Å apart. In that cell, at one mean-value k-point, away from Γ, VASP relaxed five starting distortions with PBEsol, in which none bound the hole, and then the likeliest of them with r²SCAN. In r²SCAN, at that k-point, the undistorted cell's highest filled orbital is 74% on S and 26% on Zn, counting only what lies within spheres about the atoms.", "No self-trapped hole was found. From the likeliest starting structure it spread too far to count as localised in both functionals, even when the forces that it exerts on the atoms were artificially increased. So the trapping energy is given as 0. A large polaron, wider than the cell, isn't ruled out.", "A starting distortion around a single atom was calculated for S and Zn. A lower state may have been missed, since the starting structures covered two of the three sites of S and two of the three sites of Zn. The valence-band top is mixed with Zn's 3d levels, which r²SCAN puts too high. That favours a free hole, so a hole that would trap itself may have been missed.", "Another form of this crystal is 1 meV per atom lower, so this one may be unstable to a distortion that this supercell can't hold."]}, "run_times": {"this_property": ["Our DFT code, r²SCAN single point (12 atoms, 72 k-points): 22 s on 4 vCPUs (Intel Xeon).", "Our DFT code, r²SCAN DFPT Γ-point phonons, permittivity and Born charges with their ground state (12 atoms, 98 k-points, further k-points of its own for the field's response): 44 s on 16 vCPUs (AMD EPYC).", "pydefect, finite-size charge corrections, 4 runs: 2 to 5 s each on 4 vCPUs, summing to 13 s."]}}